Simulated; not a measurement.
{"series": "HfO2 with 2n Lu on cation sites and n anion vacancies, in a cell of 32 formula units, stress-free", "what_changes": "the number n", "about": "These values are gathered from the members' own records, and the series may have further members that aren't given here. A pair of members is compared in the methods that have both. The methods disagree on it if two put it in opposite orders, each by more than any stated margin, and it's otherwise too close to tell if one is within that margin. Signs are counted likewise. A percentage is null where the mean size is within the margin. Agreement between methods doesn't show that they're right.", "quantities": [{"quantity": "the monoclinic (P2₁/c) phase's energy over the polar phase's, in meV per formula unit"}, {"quantity": "the tetragonal (P4₂/nmc) phase's energy over the polar phase's, in meV per formula unit"}, {"quantity": "the polar phase's gap, in eV", "methods_and_checks": ["DFT, from structures that the learned potential PET-MAD proposed. Each semilocal functional has its own relaxations, and any other method is a single point on those of r²SCAN+rVV10. The gap counts a defect's level. The nearest checks against measurements follow. The HSE06 gap, against a film of Hf0.5Zr0.5O2: 6% too high on 1 value (mark 10%). This met our marks."], "agreement": {"margin": 0.03, "all methods": {"on_each_pair's_order": {"agree": 6, "disagree": 0}}, "r²SCAN against r²SCAN+rVV10": {"on_each_pair's_order": {"agree": 6, "disagree": 0}, "mean_difference": 0.0425, "mean_absolute_difference_as_percent_of_the_mean_size": 1.0}, "PBEsol against r²SCAN+rVV10": {"on_each_pair's_order": {"agree": 6, "disagree": 0}, "mean_difference": -0.49, "mean_absolute_difference_as_percent_of_the_mean_size": 11.2}, "HSE06 against r²SCAN+rVV10": {"on_each_pair's_order": {"agree": 6, "disagree": 0}, "mean_difference": 1.15, "mean_absolute_difference_as_percent_of_the_mean_size": 26.3}, "LDA against r²SCAN+rVV10": {"on_each_pair's_order": {"agree": 3, "disagree": 0}, "mean_difference": -0.507, "mean_absolute_difference_as_percent_of_the_mean_size": 11.7}}}, {"quantity": "the barrier to uniform reversal by the tetragonal structure, in meV per formula unit"}, {"quantity": "the barrier to uniform reversal across the cation planes, in meV per formula unit"}, {"quantity": "the barrier on the lowest free path found, in meV per formula unit"}, {"quantity": "the polarisation that reverses by the tetragonal structure, in μC/cm²", "methods_and_checks": ["DFT, from structures that the learned potential PET-MAD proposed. Each semilocal functional has its own relaxations, and any other method is a single point on those of r²SCAN+rVV10. The nearest checks against measurements follow, for r²SCAN+rVV10. The polarisation by the tetragonal route, against spontaneous ones inferred from Y-doped HfO2 films: 12% off on 3 values (mark 20%). This met our marks. That polarisation, against √3 times the remanent one of (111) HfO2 films with Ce, Y or Zr: 2.1 times as large on 5 values (mark 20%); the changes are 46% off; 2 of 2 go the right way. This missed our marks. A remanent value counts only the part of a film that is polar and switches."], "agreement": {"margin": 0.3, "all methods": {"on_each_pair's_order": {"agree": 3, "disagree": 0}}, "r²SCAN against r²SCAN+rVV10": {"on_each_pair's_order": {"agree": 3, "disagree": 0}, "mean_difference": -1.27, "mean_absolute_difference_as_percent_of_the_mean_size": 2.6}, "PBEsol against r²SCAN+rVV10": {"on_each_pair's_order": {"agree": 3, "disagree": 0}, "mean_difference": 0.6, "mean_absolute_difference_as_percent_of_the_mean_size": 1.2}, "LDA against r²SCAN+rVV10": {"on_each_pair's_order": {"agree": 3, "disagree": 0}, "mean_difference": 1.2, "mean_absolute_difference_as_percent_of_the_mean_size": 5.2}}}, {"quantity": "the polarisation that reverses across the cation planes, in μC/cm²", "methods_and_checks": ["DFT, from structures that the learned potential PET-MAD proposed. Each semilocal functional has its own relaxations, and any other method is a single point on those of r²SCAN+rVV10. The nearest checks against measurements follow, for r²SCAN+rVV10. The polarisation by the tetragonal route, against spontaneous ones inferred from Y-doped HfO2 films: 12% off on 3 values (mark 20%). This met our marks. That polarisation, against √3 times the remanent one of (111) HfO2 films with Ce, Y or Zr: 2.1 times as large on 5 values (mark 20%); the changes are 46% off; 2 of 2 go the right way. This missed our marks. A remanent value counts only the part of a film that is polar and switches."], "agreement": {"margin": 0.3, "all methods": {"on_each_pair's_order": {"agree": 3, "disagree": 0}}, "r²SCAN against r²SCAN+rVV10": {"on_each_pair's_order": {"agree": 3, "disagree": 0}, "mean_difference": 0.8, "mean_absolute_difference_as_percent_of_the_mean_size": 1.2}, "PBEsol against r²SCAN+rVV10": {"on_each_pair's_order": {"agree": 3, "disagree": 0}, "mean_difference": -0.367, "mean_absolute_difference_as_percent_of_the_mean_size": 0.5}, "LDA against r²SCAN+rVV10": {"on_each_pair's_order": {"agree": 3, "disagree": 0}, "mean_difference": -0.233, "mean_absolute_difference_as_percent_of_the_mean_size": 0.9}}}]}